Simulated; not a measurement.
{"formula": "WCl4", "space_group": "C2/m", "property": "relaxed structure and ground state", "method": {"name": "optB88-vdW", "program": "VASP 6.6.1", "in_general": "The crystal is relaxed with density functional theory in VASP, a plane-wave PAW code, using optB88-vdW, a nonlocal van der Waals functional, with spin. DFT starts from a learned potential's guess (PET-MAD or PET-OMat) where that lies near the starting structure, and from the starting structure too where the guess goes far. A few collinear magnetic orders are tried wherever a moment survives, and the relaxation keeps the starting symmetry unless such an order lowers it. All this is at 0 K, for perfectly ordered crystals, without zero-point energy, spin–orbit coupling or a Hubbard U. VASP gives the energies, forces and stresses, and our own optimiser moves the atoms and the cell, with the stress corrected for the finite cutoff."}, "structure": {"cell": {"a": 11.754, "b": 6.481, "c": 8.147, "beta": 131.39}, "sites": [["W", "4g", 0, 0.2051, 0], ["Cl", "4i", 0.2223, 0, 0.1852], ["Cl", "4i", 0.3144, 0, 0.845], ["Cl", "8j", 0.0296, 0.2383, 0.3084]], "relaxed_in": "optB88-vdW", "starting_structure": "a calculated one from the Materials Project", "before_relaxation": {"space_group": "C2/m", "cell": {"a": 12.186, "b": 6.467, "c": 8.289, "beta": 130.82}, "sites": [["W", "4g", 0, 0.2036, 0], ["Cl", "4i", 0.212, 0, 0.1833], ["Cl", "4i", 0.3233, 0, 0.8472], ["Cl", "8j", 0.0216, 0.2383, 0.295]]}}, "values": {"volume_Å3_per_atom": 23.28, "density_g_per_cm3": 4.65, "formation_energy_eV_per_atom": -1.101, "band_gap_eV": 0.15, "least_direct_gap_eV": 0.23, "magnetic_order": "none"}, "notes_on_the_results": {"notes": ["Relaxed WCl₄: space group C2/m, 10 atoms in the primitive cell, 23.28 Å³ per atom, 4.65 g/cm³", "Neighbours: W has 6 Cl (2 at 2.31, 2 at 2.38 and 2 at 2.52 Å) and 1 W at 2.66 Å [WCl₆ octahedron, angles 81 to 112°]. Cl1 has 2 W at 2.38 Å (68° apart). Cl2 has 2 W at 2.52 Å (99° apart). Cl3 has 1 W at 2.31 Å.", "The strongest bonds, judged by their lengths, form chains, and the shortest contact between those is Cl–Cl at 3.48 Å.", "Formation energy: −1.101 eV per atom, from bcc W (space group Im-3m) and Cl₂ molecules.", "Magnetism: no moments. No lower state came from starting with parallel or opposed spins.", "Band gap (optB88-vdW): 0.15 eV, indirect, from a point near k = (1, 0.2, 0) to the zone-boundary point k = (1, 0, −0.5). The least direct gap is 0.23 eV, at a point near k = (0, 0.73, 0). Here k is in the reciprocal axes of the conventional cell."]}, "run_times": {"this_calculation": ["VASP, optB88-vdW single point, 4 runs (10 atoms): from 45 s (45 k-points, light settings) to 2.0 min (128 k-points) on 16 vCPUs, summing to 4.9 min.", "The learned potential PET-OMat, finite-difference Hessian to precondition DFT's relaxation, 2 runs (10 atoms): 9 to 10 s each on 4 vCPUs (AMD EPYC).", "VASP, optB88-vdW relaxation, 2 runs (10 atoms): 3.3 min (100 k-points, 3 steps) and 4.3 min (45 k-points, 6 steps) on 16 vCPUs (Intel Xeon).", "VASP, optB88-vdW single point with band energies (10 atoms, 100 k-points, bands at 226 k-points): 2.4 min on 16 vCPUs (AMD EPYC).", "Together these used 4.0 vCPU-hours."]}}